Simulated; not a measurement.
{"formula": "NaUO3", "space_group": "Pnma", "property": "surface energy and band edges", "of": {"face": "(0 0 1)", "termination": "2 O, with O at 0.55 Å beneath it as cut"}, "method": {"name": "r²SCAN+U (U = 1 eV on uranium) on a slab, with HSE06 for the band edges that are marked so", "program": "dft", "known_error": "Magnets with a gap are untested, and on ten faces of other crystals ionisation energies were on average 0.8 eV too low in r²SCAN and 0.4 eV off in HSE06, and up to 1.7 and 1.1 too low. No slab in those tests had a U."}, "notes": ["The slab was started in the crystal's magnetic order, and no other was tried at the face.", "The band edges are the crystal's own, and leave out the face's states in the gap.", "The moments are sizes, for each element's outermost atoms, however deep those lie. Each is within a sphere whose radius is about 0.4 of its atom's shortest bond, so a change in that bond at the face changes the value by that alone.", "The cut breaks 12.3 Na–O (2.38 to 2.85 Å) and 8.2 U–O (2.15 Å) bonds per nm², for the two new faces together.", "In the slab's middle, the orbitals that have a U started from the crystal's own filling. Near its faces they went on from a thinner slab's, which had started from that too. The free atoms were slightly shaken. The outer ions' other fillings weren't searched, and one may lie lower.", "The slab is bare and stoichiometric. A learned potential (PET-OMat) chose its cut and starting positions, from which r²SCAN+U relaxed it, with its middle held. A reconstruction may have been missed.", "The remaining notes are on the crystal's structure and ground state.", "The ground state's moments on uranium are the spins alone, without the orbital moments that spin–orbit coupling brings. The real moments on uranium, and their order, may be quite different, or they may vanish.", "In our tests on UO₂, CeO₂ and CeF₃, the gap in r²SCAN+U was about 1 to 3 eV too narrow (against the measured gaps in Chen and Kaltsoyannis, J. Phys. Chem. C 126, 11426, 2022; Lukens et al., Chemical Science, 2023; and Itoh et al., Journal of Luminescence, 2009).", "With spin–orbit coupling a gap in r²SCAN+U is usually too narrow, so it needn't be nearer the real one than the gap without.", "r²SCAN+U can choose the wrong magnetic order, or give one to a crystal that really has none."], "caution": "Some of these results are doubtful; see the notes after them.", "values": {"surface_energy_J_per_m2": 1.09, "ionisation_energy_eV": 4.9, "electron_affinity_eV": 2.47, "ionisation_energy_hse06_eV": 5.72, "electron_affinity_hse06_eV": 1.95, "gap_at_face_eV": 2.08, "filled_surface_states_above_valence_top_eV": 0.35, "tensile_surface_stress_averaged_over_directions_N_per_m": 0.3, "outer_atoms_move_out_from_slab_middle_A": {"O": -0.31}, "moment_within_spheres_of_topmost_atoms_μB": {"U": 0.81}, "their_moment_within_spheres_in_the_crystal_μB": {"U": 0.92}}, "structure": {"cell": {"a": 5.914, "b": 8.281, "c": 5.765}, "sites": [["Na", "4c", 0.0353, 0.25, 0.4933], ["U", "4a", 0, 0, 0], ["O", "4c", 0.4641, 0.25, 0.5998], ["O", "8d", 0.1986, 0.5522, 0.6958]], "relaxed_in": "r²SCAN+U (U = 1 eV on uranium)", "starting_structure": "a measured one from the Crystallography Open Database", "slab": {"atoms": 60, "thickness_A": 17.3, "surface_cell": {"a": 5.91, "b": 8.28, "gamma": 90.0}}}, "ground_state": {"method": "r²SCAN+U", "program": "dft", "energy_above_hull_meV_per_atom": 0, "magnetic_order": "antiferromagnetic"}, "notes_on_the_results": {"notes": ["In HSE06 the crystal and the slab may have their open shells in different states, so its band edges are less sure.", "The values leave out spin–orbit coupling, which takes the crystal's gap from 2.44 to 2.03 eV, and can move both band edges."]}, "run_times": {"this_property": ["The learned potential PET-OMat, first guess at the structure, which DFT may not use (20 atoms): 9 s on 4 vCPUs (AMD EPYC).", "The learned potential PET-OMat, screening and relaxations of candidate slabs, 3 runs (at most 96 atoms): from 90 s (1 face) to 4.5 min (12 faces) on 16 vCPUs (AMD EPYC), summing to 7.5 min.", "r²SCAN+U single point, with its SCF unconverged (60 atoms, 16 k-points, spin-polarised, cell with vacuum): 33 min on 16 vCPUs (AMD EPYC).", "r²SCAN+U single point, unfinished (60 atoms, 16 k-points, spin-polarised, cell with vacuum): 5.0 h on 32 vCPUs (Intel Xeon).", "r²SCAN+U relaxation in a fixed cell, 6 runs (spin-polarised): from 5.0 min (20 atoms, 60 k-points, 6 steps) to 17 min (40 atoms, 6 k-points, cell with vacuum, 16 steps) on 16 vCPUs, summing to 55 min.", "r²SCAN+U single point, 8 runs (spin-polarised): from 29 s (20 atoms, 60 k-points) to 10 min (60 atoms, 12 k-points, cell with vacuum) on 16 vCPUs, summing to 27 min.", "r²SCAN+U single point with band energies, 2 runs (60 atoms, 12 k-points, bands at 29 k-points, spin-polarised, cell with vacuum): 17 to 21 min each on 16 vCPUs (Intel Xeon).", "r²SCAN+U single point with band energies (20 atoms, 24 k-points, bands at 1 k-point, spin-polarised): 77 s on 4 vCPUs (Intel Xeon).", "HSE06 single point with band energies, 2 runs (20 atoms, 24 k-points, bands at 3 k-points, spin-polarised): 4.3 to 4.7 min each on 16 vCPUs (Intel Xeon).", "PBEsol+U single point, 2 runs (20 atoms, 8 k-points, spin-polarised): 15 to 18 s each on 4 vCPUs (AMD EPYC).", "PBEsol+U search for the lowest filling of the orbitals (20 atoms, 8 k-points, spin-polarised, light settings): 19 s on 4 vCPUs (AMD EPYC).", "HSE06 single point, 2 runs (40 atoms, 6 k-points, spin-polarised, cell with vacuum): 49 to 73 min each on 16 vCPUs (Intel Xeon).", "Together these used 238 vCPU-hours.", "These runs were for 3 cuts of its faces together."]}}